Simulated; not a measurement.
{"formula": "Na5TlS4", "space_group": "P2_1/m", "property": "electric field gradients and quadrupole couplings", "method": {"name": "r²SCAN", "program": "dft", "known_error": "In our tests on 74 crystals, 83 quadrupole couplings of various elements lay typically 10% from the measured ones, and within 25% four times in five, though small ones can be far off."}, "notes": ["The gradients are for atoms at rest. Vzz is the tensor's principal value of largest size. A coupling is the size of eQVzz/h, for the isotope's tabulated quadrupole moment Q (Stone, IAEA, INDC(NDS)-0833, 2021). A site's number counts its element's sites in the structure's order.", "Spin–orbit coupling is left out, which can move the gradients at and beside Tl. In our tests it moved some heavy elements' by next to nothing, and Bi's in Bi₂Se₃ by over half.", "We haven't compared a gradient at Tl with measurement, so the known error doesn't cover it.", "The remaining notes are on the crystal's structure and ground state.", "The gap in r²SCAN is typically 20 to 30% too narrow, by our tests."], "values": {"sites": {"Na1": {"Vzz_1e21_V_per_m2": -0.65, "asymmetry": 0.8, "Vzz_axis": "towards a neighbouring S", "isotope": "23Na", "quadrupole_coupling_size_MHz": 1.62, "highest_NQR_line_MHz": 0.894}, "Na2": {"Vzz_1e21_V_per_m2": -0.4, "asymmetry": 0.34, "Vzz_axis": "along b", "isotope": "23Na", "quadrupole_coupling_size_MHz": 0.998, "highest_NQR_line_MHz": 0.509}, "Na3": {"Vzz_1e21_V_per_m2": 0.69, "asymmetry": 0.22, "Vzz_axis": "along a (towards a neighbouring S)", "isotope": "23Na", "quadrupole_coupling_size_MHz": 1.75, "highest_NQR_line_MHz": 0.88}, "Na4": {"Vzz_1e21_V_per_m2": 0.62, "asymmetry": 0.7, "Vzz_axis": "towards a neighbouring S", "isotope": "23Na", "quadrupole_coupling_size_MHz": 1.56, "highest_NQR_line_MHz": 0.839}, "Tl": {"Vzz_1e21_V_per_m2": -3.52, "asymmetry": 0.74}, "S1": {"Vzz_1e21_V_per_m2": 13.1, "asymmetry": 0.08, "isotope": "33S", "quadrupole_coupling_size_MHz": 22.0, "highest_NQR_line_MHz": 11.0}, "S2": {"Vzz_1e21_V_per_m2": 13.1, "asymmetry": 0.1, "isotope": "33S", "quadrupole_coupling_size_MHz": 22.0, "highest_NQR_line_MHz": 11.0}, "S3": {"Vzz_1e21_V_per_m2": 12.1, "asymmetry": 0.04, "isotope": "33S", "quadrupole_coupling_size_MHz": 20.3, "highest_NQR_line_MHz": 10.2}}}, "structure": {"cell": {"a": 6.789, "b": 8.854, "c": 7.83, "beta": 90.79}, "sites": [["Na", "2a", 0, 0, 0], ["Na", "2e", 0.0166, 0.25, 0.4751], ["Na", "2e", 0.3323, 0.25, 0.8368], ["Na", "4f", 0.3444, 0.5155, 0.3344], ["Tl", "2e", 0.6372, 0.25, 0.1726], ["S", "2e", 0.2593, 0.25, 0.1757], ["S", "2e", 0.7642, 0.25, 0.8684], ["S", "4f", 0.2319, 0.5149, 0.6702]], "relaxed_in": "r²SCAN", "starting_structure": "a guess, made by putting other elements into another crystal's structure, and relaxing or resizing it with learned potentials"}, "ground_state": {"method": "r²SCAN", "program": "dft", "energy_above_hull_meV_per_atom": 0, "magnetic_order": "none"}, "run_times": {"this_property": ["r²SCAN single point with electric field gradients (20 atoms, 90 k-points): 8 s on 16 vCPUs (AMD EPYC)."]}}